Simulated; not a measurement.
{"formula": "Pd8Ga2Bi", "space_group": "C2/m", "property": "relaxed structure and formation energy", "method": {"name": "r²SCAN", "program": "dft", "known_error": "On alloys and other crystals with few anions or none in our tests, it missed measured formation enthalpies by 0.05 eV per atom and volumes by 1.5% on average. Its competing phases and elements may have used any of our builds. Put on one zero, their energies agreed within 0.13 meV per atom in nine of ten, but about one magnetic run in fifty ended in another state."}, "notes": ["A learned potential took the relaxation's first steps, and DFT finished it. No distortion of lower symmetry was looked for, except any that an order of spins or orbitals brings, so the crystal may be unstable against one.", "The values with spin–orbit coupling rest on a further run, with no atom moved. All the others leave it out. In our tests on four compounds of Pb, formation energies lay 0.12 eV per atom below measured enthalpies on average without the coupling, and 0.03 below with it.", "The hull is built from a list of measured and predicted phases of these elements, in the same method. Most of those were relaxed by a learned potential and then loosely by DFT, which in a few left the potential's cell as it was.", "In our tests the cohesive energies of 22 transition metals missed by 0.4 eV per atom on average, and a compound carries its elements' errors in proportion.", "Without spin–orbit coupling, which lowers free atoms of Tl, Pb, Bi and Po, the cohesive energy is too high.", "The states at the Fermi level are averaged over about 0.1 eV.", "A label such as Pd1 counts that element's sites, in the structure's order.", "The formation energy is relative to fcc Pd (ferromagnetic in r²SCAN, unlike the real metal; the moments lower that metal by about 10 meV per Pd atom), α-Ga and rhombohedral Bi.", "Our list of phases has no other structure of this formula, so none was compared."], "values": {"formation_energy_eV_per_atom": -0.43, "energy_above_hull_meV_per_atom": 20, "cohesive_energy_eV_per_atom": 4.14, "band_gap_eV": 0.0, "states_at_fermi_level_per_eV_per_atom": 0.42, "unenhanced_sommerfeld_coefficient_mJ_per_K2_per_mol_of_atoms": 0.98, "density_g_per_cm3": 11.42, "volume_Å3_per_atom": 15.86, "magnetic_order": "none", "formation_energy_with_spin_orbit_eV_per_atom": -0.41, "band_gap_with_spin_orbit_eV": 0.0, "states_at_fermi_level_with_spin_orbit_per_eV_per_atom": 0.41, "dimensions_of_bonding": 3, "is_polar": false, "nearest_neighbours_Å": {"Pd–Ga": 2.5, "Pd–Bi": 2.72}, "neighbours": {"Pd1": "2 Ga at 2.56 Å, 9 Pd at 2.78 to 3.06 Å and 1 Bi at 2.94 Å", "Pd2": "3 Ga (1 at 2.50 and 2 at 2.71 Å), 1 Bi at 2.72 Å and 8 Pd at 2.78 to 2.93 Å [distorted cuboctahedron]", "Pd3": "3 Ga (1 at 2.53 and 2 at 2.58 Å), 7 Pd at 2.83 to 3.06 Å and 2 Bi at 3.25 Å", "Pd4": "1 Ga at 2.55 Å, 8 Pd at 2.80 to 3.06 Å and 2 Bi at 2.80 Å", "Ga": "9 Pd at 2.50 to 2.71 Å", "Bi": "12 Pd at 2.72 to 3.25 Å [distorted cuboctahedron]"}, "shortest_distances_of_other_pairs_Å": {"Ga–Ga": 3.64, "Bi–Bi": 3.99}, "lowest_mixture_of_other_formulas": [{"formula": "Pd13Ga5", "space_group": "C2/m", "share_of_atoms": 0.545, "formation_energy_eV_per_atom": -0.558, "structure_is_from": "the Materials Project"}, {"formula": "Pd3Bi", "space_group": "Pmma", "share_of_atoms": 0.364, "formation_energy_eV_per_atom": -0.239, "structure_is_from": "the Materials Project"}, {"formula": "Pd2Ga", "space_group": "Pnma", "share_of_atoms": 0.091, "formation_energy_eV_per_atom": -0.645, "structure_is_from": "the Materials Project"}], "energy_above_that_mixture_meV_per_atom": 20}, "structure": {"cell": {"a": 14.389, "b": 3.993, "c": 6.454, "beta": 109.81}, "sites": [["Pd", "4i", 0.0992, 0, 0.4805], ["Pd", "4i", 0.178, 0, 0.9377], ["Pd", "4i", 0.3221, 0, 0.7292], ["Pd", "4i", 0.4647, 0, 0.2679], ["Ga", "4i", 0.2974, 0, 0.3225], ["Bi", "2a", 0, 0, 0]], "relaxed_in": "r²SCAN", "before_relaxation": {"source": "a calculated one from the Alexandria database", "space_group": "C2/m", "cell": {"a": 14.423, "b": 4.047, "c": 6.495, "beta": 109.31}, "sites": [["Pd", "4i", 0.0997, 0, 0.4794], ["Pd", "4i", 0.1785, 0, 0.9368], ["Pd", "4i", 0.3265, 0, 0.7377], ["Pd", "4i", 0.4638, 0, 0.2695], ["Ga", "4i", 0.295, 0, 0.3262], ["Bi", "2a", 0, 0, 0]]}}, "notes_on_the_results": {"notes": ["No lower state came from starting with parallel spins."]}, "run_times": {"relaxation_and_ground_state": ["The learned potential PET-MAD, first guess at the structure, which DFT may not use (11 atoms): 13 s on 4 vCPUs (AMD EPYC).", "r²SCAN single point, 2 runs (11 atoms): 17 s (60 k-points, spin-polarised) and 19 s (200 k-points, light settings) on 4 vCPUs (AMD EPYC).", "r²SCAN single point, 3 runs (11 atoms): from 10 s (200 k-points, spin-polarised, light settings) to 18 s (540 k-points) on 16 vCPUs (AMD EPYC), summing to 39 s.", "r²SCAN relaxation, 2 runs (11 atoms): 16 s (243 k-points, 5 steps) and 23 s (540 k-points, 4 steps) on 16 vCPUs (AMD EPYC).", "r²SCAN single point with band energies (11 atoms, 270 k-points, bands at 372 k-points): 19 s on 16 vCPUs (AMD EPYC).", "r²SCAN single point with density of states (11 atoms, 135 k-points, 1,080-point k-mesh for the density of states): 14 s on 16 vCPUs (AMD EPYC).", "r²SCAN+SOC single point with density of states (11 atoms, 135 k-points, 1,080-point k-mesh for the density of states): 62 s on 16 vCPUs (AMD EPYC).", "Together these used 49 vCPU-minutes."]}}